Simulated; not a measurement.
{"formula": "SrNbO3", "space_group": "Pm-3m", "property": "surface energy and work function", "of": {"face": "(1 1 0)", "terminations": ["SrNbO, with 2 O at 1.43 Å beneath it as cut", "2 O, with SrNbO at 1.43 Å beneath it as cut"]}, "method": {"name": "r²SCAN on a slab", "program": "dft", "known_error": "In our r²SCAN tests, work functions were 0.2 eV too low on average and up to 0.7 (37 faces of 16 crystals), and five elements' mean surface energies within 21% of measurement; compounds' are untested."}, "notes": ["The surface stress is rough: in our test on one face of a metal, it went from 0.8 to 1.9 N/m with the mesh and the thickness.", "The cut breaks 26.0 Sr–O (2.86 Å) and 8.7 Nb–O (2.02 Å) bonds per nm², for the two new faces together.", "The slab's two sides differ, so its energy and stress are their means, and any pair of numbers is in the order of the terminations.", "The slab is bare and stoichiometric. A learned potential (PET-OMat) chose its cut and starting positions, from which r²SCAN relaxed it, with its middle held. A reconstruction may have been missed, and no other thickness was tried.", "The remaining notes are on the crystal's structure and ground state.", "A measured crystal that otherwise matches it is reported with a distortion to a lower symmetry, which the calculated one lacks."], "structure": {"cell": {"a": 4.038}, "sites": [["Sr", "1a", 0, 0, 0], ["Nb", "1b", 0.5, 0.5, 0.5], ["O", "3c", 0, 0.5, 0.5]], "relaxed_in": "r²SCAN", "starting_structure": "a calculated one from the Materials Project", "slab": {"atoms": 25, "thickness_A": 14.3, "surface_cell": {"a": 4.04, "b": 5.71, "gamma": 90.0}}}, "values": {"mean_surface_energy_J_per_m2": 1.73, "work_function_eV": [3.74, 4.29], "mean_tensile_surface_stress_averaged_over_directions_N_per_m": 1.4, "outer_atoms_move_out_from_slab_middle_A": [{"Sr": -0.19, "Nb": 0.02, "O": 0.12}, {"O": -0.26}]}, "ground_state": {"method": "r²SCAN", "program": "dft", "energy_above_hull_meV_per_atom": 4, "magnetic_order": "none"}, "notes_on_the_results": {"notes": ["Another cut of this face gives 1.49 J/m²."]}, "run_times": {"this_property": ["The learned potential PET-OMat, screening and relaxations of candidate slabs, 3 runs (at most 112 atoms): from 79 s (1 face) to 3.0 min (7 faces) on 16 vCPUs (Intel Xeon), summing to 5.6 min.", "r²SCAN relaxation in a fixed cell, 7 runs (cell with vacuum): from 53 s (20 atoms, 81 k-points, 5 steps) to 19 min (60 atoms, 18 k-points, 20 steps) on 16 vCPUs, summing to 62 min.", "r²SCAN single point, 8 runs: from 16 s (10 atoms, 1,666 k-points) to 4.2 min (60 atoms, 42 k-points, cell with vacuum) on 16 vCPUs (AMD EPYC), summing to 11 min.", "r²SCAN single point, 5 runs: from 19 s (5 atoms, 3,332 k-points) to 58 s (5 atoms, 3,024 k-points) on 4 vCPUs (AMD EPYC), summing to 3.8 min.", "Together these used 21 vCPU-hours.", "These runs were for 7 cuts of its faces together."]}}